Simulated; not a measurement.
{"formula": "FeIr3", "space_group": "Cmmm", "property": "relaxed structure and formation energy", "method": {"name": "r²SCAN", "program": "dft", "known_error": "On magnetic metals in our tests, it missed measured formation enthalpies by 0.08 eV per atom and volumes by 2% on average. Its competing phases and elements may have used one too. Put on one zero, their energies agreed within 0.13 meV per atom in nine of ten, but about one magnetic run in fifty ended in another state."}, "notes": ["A learned potential took the relaxation's first steps, and DFT finished it. No distortion of lower symmetry was looked for, except any that an order of spins or orbitals brings, so the crystal may be unstable against one.", "The values with spin–orbit coupling rest on a further run, with no atom moved and the spins started along c. All the others leave it out.", "The hull is built from a list of measured and predicted phases of these elements, in the same method. Most of those were relaxed by a learned potential and then loosely by DFT, which in a few left the potential's cell as it was.", "In our tests the cohesive energies of 22 transition metals missed by 0.4 eV per atom on average, and a compound carries its elements' errors in proportion.", "The states at the Fermi level are averaged over about 0.1 eV.", "A label such as Ir1 counts that element's sites, in the structure's order.", "The formation energy is relative to ferromagnetic bcc Fe and fcc Ir.", "r²SCAN puts the magnetic metals Cr, Fe and Co too low in energy beside many of their compounds, so one that has been made can seem unstable, most of all where that element is among its competing phases. In our tests, the formation energies of CoSb, Co₂P, Zr₂Co, HfCo₂, FeGe, FeSi and Cr₃Si lay about 0.1 to 0.2 eV per atom above measured ones, but those of Pt's alloys with Cr or Fe (CrPt₃, FePt, FePt₃ and Fe₃Pt) lay about as far below.", "r²SCAN can give a metal moments that are too large, or that the real one lacks, and can choose the wrong order."], "values": {"formation_energy_eV_per_atom": -0.107, "energy_above_hull_meV_per_atom": 7, "cohesive_energy_eV_per_atom": 6.62, "band_gap_eV": 0.0, "states_at_fermi_level_per_eV_per_atom": 0.8, "unenhanced_sommerfeld_coefficient_mJ_per_K2_per_mol_of_atoms": 1.88, "density_g_per_cm3": 19.0, "volume_Å3_per_atom": 13.82, "magnetic_order": "antiferromagnetic", "kind_of_order_is_decided_in_this_method": true, "net_moment_μB_per_formula_unit": 0.0, "formation_energy_with_spin_orbit_eV_per_atom": -0.111, "band_gap_with_spin_orbit_eV": 0.0, "states_at_fermi_level_with_spin_orbit_per_eV_per_atom": 0.81, "dimensions_of_bonding": 3, "is_polar": false, "nearest_neighbours_Å": {"Fe–Ir": 2.68, "Ir–Ir": 2.68}, "neighbours": {"Fe": "10 Ir (8 at 2.68 and 2 at 2.71 Å) and 2 Fe at 2.71 Å [cuboctahedron]", "Ir1": "10 Ir (8 at 2.68 and 2 at 2.71 Å) and 2 Fe at 2.71 Å [cuboctahedron]", "Ir2": "8 Ir (4 at 2.68 and 4 at 2.71 Å) and 4 Fe at 2.68 Å [cuboctahedron]"}, "lowest_mixture_of_other_formulas": [{"formula": "FeIr7", "space_group": "Fm-3m", "share_of_atoms": 0.667, "formation_energy_eV_per_atom": -0.071, "structure_is_from": "Alexandria"}, {"formula": "FeIr", "space_group": "Pm-3m", "share_of_atoms": 0.333, "formation_energy_eV_per_atom": -0.2, "structure_is_by_analogy": true}], "energy_above_that_mixture_meV_per_atom": 7}, "measured": ["Measured on Ir3Fe (chengdeite, Pm-3m): density 19.3 g/cm³ (X-ray density)."], "structure": {"cell": {"a": 5.424, "b": 7.513, "c": 2.713}, "sites": [["Fe", "2a", 0, 0, 0], ["Ir", "2b", 0.5, 0, 0], ["Ir", "4f", 0.25, 0.25, 0.5]], "relaxed_in": "r²SCAN", "before_relaxation": {"source": "a calculated one from the Alexandria database", "space_group": "Cmmm", "cell": {"a": 5.423, "b": 7.615, "c": 2.726}, "sites": [["Fe", "2a", 0, 0, 0], ["Ir", "2b", 0.5, 0, 0], ["Ir", "4f", 0.25, 0.25, 0.5]]}}, "notes_on_the_results": {"notes": ["Another structure of this formula, one from the Materials Project in space group I4/mmm, lies 9 meV per atom above the crystal.", "Another structure of this formula, one from the Materials Project in space group Pm-3m, lies 24 meV per atom above the crystal."]}, "run_times": {"relaxation_and_ground_state": ["The learned potential PET-OMat, first guess at the structure, which DFT may not use (4 atoms): 7 s on 4 vCPUs (AMD EPYC).", "r²SCAN single point, 9 runs: from 6 s (4 atoms, 144 k-points, spin-polarised) to 16 s (8 atoms, 384 k-points, spin-polarised, light settings) on 4 vCPUs (AMD EPYC), summing to 1.8 min.", "r²SCAN single point, 7 runs (spin-polarised): from 10 s (8 atoms, 432 k-points, light settings) to 19 s (16 atoms, 256 k-points, light settings) on 16 vCPUs (AMD EPYC), summing to 99 s.", "r²SCAN relaxation, 5 runs (spin-polarised): from 11 s (4 atoms, 704 k-points, 5 steps) to 26 s (4 atoms, 3,672 k-points, 5 steps) on 16 vCPUs (AMD EPYC), summing to 86 s.", "r²SCAN single point (4 atoms, 768 k-points, spin-polarised, light settings): 22 s on 4 vCPUs (AMD EPYC).", "r²SCAN single point with band energies (8 atoms, 784 k-points, bands at 345 k-points, spin-polarised): 19 s on 16 vCPUs (AMD EPYC).", "r²SCAN single point with density of states (8 atoms, 220 k-points, 1,760-point k-mesh for the density of states, spin-polarised): 16 s on 16 vCPUs (AMD EPYC).", "r²SCAN+SOC single point with density of states (8 atoms, 220 k-points, 1,760-point k-mesh for the density of states): 2.8 min on 16 vCPUs (AMD EPYC).", "Together these used 1.9 vCPU-hours."]}}